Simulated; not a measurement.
{"formula": "Cs2Ce2Se3S", "space_group": "P3m1", "property": "electric field gradients and quadrupole couplings", "method": {"name": "r²SCAN+rVV10", "program": "dft", "known_error": "In our tests on 74 crystals, none a known magnet or with a U, 83 quadrupole couplings lay typically 10% from the measured ones, but small ones can be far off, and in four salts with nearly degenerate d orbitals Fe's Mössbauer splittings were mostly 1.6 to 3 times too large."}, "notes": ["The gradients are for atoms at rest. Vzz is the tensor's principal value of largest size. A coupling is the size of eQVzz/h, for the isotope's tabulated quadrupole moment Q (Stone, IAEA, INDC(NDS)-0833, 2021). A site's number counts its element's sites in the structure's order.", "Spin–orbit coupling is left out, which can move the gradients at and beside Ce. In our tests it moved some heavy elements' by next to nothing, and Bi's in Bi₂Se₃ by over half.", "The gradients are those of the magnetic state, whose order, uneven filling of the orbitals or slight distortion can give a site a gradient or an asymmetry that the structure's symmetry forbids. Where it makes a site's atoms differ, the largest is given. An NQR line leaves out the hyperfine field of that order, which would split it.", "The remaining notes are on the crystal's structure and ground state.", "r²SCAN leaves the 4f electron of trivalent Ce at the Fermi level, which can make an insulator a metal. A partly filled 4f shell has several states in r²SCAN, and a calculation can end in one that is up to 0.1 eV per atom above the lowest.", "r²SCAN+rVV10 can choose the wrong magnetic order, or give one to a crystal that really has none."], "caution": "The crystal's structure or ground state is in some doubt; see the notes after the results.", "values": {"sites": {"Cs1": {"Vzz_1e21_V_per_m2": -13.2, "asymmetry": 0.0, "isotope": "133Cs", "quadrupole_coupling_size_MHz": 1.09, "highest_NQR_line_MHz": 0.234}, "Cs2": {"Vzz_1e21_V_per_m2": -13.4, "asymmetry": 0.0, "isotope": "133Cs", "quadrupole_coupling_size_MHz": 1.11, "highest_NQR_line_MHz": 0.238}, "Ce1": {"Vzz_1e21_V_per_m2": null}, "Ce2": {"Vzz_1e21_V_per_m2": null}, "Se1": {"Vzz_1e21_V_per_m2": 0.54, "asymmetry": 0.03}, "Se2": {"Vzz_1e21_V_per_m2": 0.77, "asymmetry": 0.03}, "Se3": {"Vzz_1e21_V_per_m2": 0.73, "asymmetry": 0.03}, "S": {"Vzz_1e21_V_per_m2": -0.07, "asymmetry": 0.11, "Vzz_axis": "along c", "isotope": "33S", "quadrupole_coupling_size_MHz": 0.118, "highest_NQR_line_MHz": 0.059}}}, "structure": {"cell": {"a": 4.364, "c": 16.467}, "sites": [["Cs", "1a", 0, 0, 0], ["Cs", "1b", "1/3", "2/3", 0.4925], ["Ce", "1c", "2/3", "1/3", 0.2387], ["Ce", "1c", "2/3", "1/3", 0.7465], ["Se", "1a", 0, 0, 0.3373], ["Se", "1a", 0, 0, 0.6488], ["Se", "1b", "1/3", "2/3", 0.8446], ["S", "1b", "1/3", "2/3", 0.1511]], "relaxed_in": "r²SCAN+rVV10", "starting_structure": "a calculated one from the Open Quantum Materials Database"}, "ground_state": {"method": "r²SCAN+rVV10", "program": "dft", "energy_above_hull_meV_per_atom": 2, "magnetic_order": "antiferromagnetic", "kind_of_order_is_decided_in_this_method": false}, "notes_on_the_results": {"notes": ["In 10²¹ V/m², Vzz comes out as +5.28 (asymmetry 0.02) at Ce1 and +3.06 (asymmetry 0.03) at Ce2. That isn't given as a value, since the f shell may be partly filled, and this calculation can't be relied on for which of its orbitals are filled.", "The remaining notes are on the crystal's structure and ground state.", "The magnetic order is undecided, since the lowest states are too close to rank with confidence.", "Beside the open 4f shell of trivalent Ce, the gap in r²SCAN+rVV10 usually opens at the 4f levels, and one of this size was typically a third of HSE06's in our tests."]}, "run_times": {"this_property": ["r²SCAN+rVV10 single point with electric field gradients, 3 runs (16 atoms, 80 k-points, spin-polarised): 3.1 to 8.7 min each on 16 vCPUs, summing to 15 min.", "r²SCAN+rVV10 single point (16 atoms, 80 k-points, spin-polarised): 6.6 min on 16 vCPUs (AMD EPYC).", "Together these used 5.8 vCPU-hours."]}}